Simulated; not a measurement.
{"formula": "C18H20Li2O12", "space_group": "P-1", "property": "spin–orbit splittings at the band edges", "method": {"name": "r²SCAN with spin–orbit coupling", "program": "dft", "known_error": "In our tests on 11 semiconductors with no atom heavier than tellurium, r²SCAN's split-off energies were typically 5% under the measured ones (in Carrier and Wei, arXiv:cond-mat/0403409), while its gaps are usually too narrow, and its spin splittings have had only one test against measurement (Sakano et al., arXiv:1205.3005)."}, "notes": ["The bands, and so the gap, were made self-consistent with spin–orbit coupling, with no atom moved.", "The crystal has an inversion, which with time reversal keeps every level twofold, so no band's spins are split.", "Coordinates of k are in the reciprocal axes of the conventional cell."], "caution": "The crystal's structure or ground state is in some doubt; see the notes after the results.", "values": {"r²SCAN_gap_without_the_coupling_eV": 1.68, "r²SCAN_gap_with_the_coupling_eV": 1.68, "valence_top_at": "zone-boundary point k = (0.5, 0.5, 0.5)", "conduction_bottom_at": "Γ", "valence_spin_splitting_meV": 0, "valence_spin_splitting_coefficient_α_eV_Å": 0, "conduction_spin_splitting_meV": 0, "conduction_spin_splitting_coefficient_α_eV_Å": 0}, "structure": {"cell": {"a": 7.457, "b": 7.758, "c": 9.139, "alpha": 62.14, "beta": 81.78, "gamma": 81.18}, "sites": [["Li", "2i", 0.1189, 0.2598, 0.1916], ["H", "2i", 0.0613, 0.2001, 0.9414], ["H", "2i", 0.1016, 0.0021, 0.0955], ["H", "2i", 0.2218, 0.5792, 0.1013], ["H", "2i", 0.2257, 0.5488, 0.9438], ["H", "2i", 0.3412, 0.8701, 0.947], ["H", "2i", 0.369, 0.8853, 0.6646], ["H", "2i", 0.4358, 0.0956, 0.8618], ["H", "2i", 0.4633, 0.1113, 0.5784], ["H", "2i", 0.4309, 0.1141, 0.1379], ["H", "2i", 0.5013, 0.4693, 0.7878], ["C", "2i", 0.0634, 0.7228, 0.4754], ["C", "2i", 0.1162, 0.1761, 0.5288], ["C", "2i", 0.1691, 0.6482, 0.6153], ["C", "2i", 0.168, 0.6827, 0.3492], ["C", "2i", 0.3497, 0.5625, 0.5727], ["C", "2i", 0.3484, 0.5807, 0.4135], ["C", "2i", 0.3746, 0.0152, 0.6804], ["C", "2i", 0.4334, 0.9643, 0.8474], ["C", "2i", 0.5009, 0.4817, 0.6644], ["O", "2i", 0.1057, 0.1422, 0.0508], ["O", "2i", 0.1256, 0.651, 0.7507], ["O", "2i", 0.1295, 0.7243, 0.2071], ["O", "2i", 0.1927, 0.1172, 0.6701], ["O", "2i", 0.1951, 0.1447, 0.4139], ["O", "2i", 0.2523, 0.4819, 0.0601]], "relaxed_in": "r²SCAN+rVV10", "starting_structure": "a measured one from the Crystallography Open Database"}, "ground_state": {"method": "r²SCAN+rVV10", "program": "dft", "energy_above_hull_meV_per_atom": 157, "magnetic_order": "none"}, "notes_on_the_results": {"notes": ["Without the coupling, neither edge is a threefold level that lies clear of the other bands, so no split-off energy is given.", "The remaining notes are on the crystal's structure and ground state.", "Its volume ends 8% smaller than in the measured structure from which it began. The calculation leaves out thermal and zero-point expansion.", "In our tests on crystals of molecules, so narrow a gap in r²SCAN+rVV10 was typically 25 to 40% narrower than HSE06's, which may itself be too narrow."]}, "run_times": {"this_property": ["r²SCAN single point, 2 runs (52 atoms): 9 s (3×3×3 k-mesh) and 14 s (96 k-points) on 16 vCPUs.", "r²SCAN single point with band energies, 2 runs (52 atoms, 3×3×3 k-mesh): 11 s (bands at 30 k-points) and 28 s (bands at 106 k-points) on 16 vCPUs.", "r²SCAN+SOC single point with band energies (52 atoms, 3×3×3 k-mesh, with a search for the band edges over many further k-points): 27 s on 16 vCPUs (AMD EPYC).", "Together these used 24 vCPU-minutes."]}}